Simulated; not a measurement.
{"formula": "Li2ThAs2", "space_group": "P-3m1", "property": "refractive index and optical absorption", "method": {"name": "r²SCAN by independent particles, moved to HSE06's gap, without excitons, local fields, phonons or spin–orbit coupling", "program": "dft", "known_error": "In our tests on 54 crystals with direct gaps over 1.2 eV, it missed the refractive index measured below the gap by 3% on average, while Abbe numbers were about a quarter too high, and absorption near the edge was often only half the measured."}, "notes": ["The onsets share the error of HSE06's gap. In our tests on 150 semiconductors to which it gave 1 to 4 eV, HSE06 missed the measured gap by 0.3 eV on average, and was up to about 1 eV too narrow in ionic ones.", "The remaining notes are on the crystal's structure and ground state.", "The gap in r²SCAN is typically 20 to 30% too narrow, by our tests.", "With spin–orbit coupling a gap in r²SCAN is usually too narrow, so it needn't be nearer the real one than the gap without."], "caution": "Some of these results are doubtful; see the notes after them.", "structure": {"cell": {"a": 4.306, "c": 6.973}, "sites": [["Li", "2d", "1/3", "2/3", 0.38], ["Th", "1a", 0, 0, 0], ["As", "2d", "1/3", "2/3", 0.762]], "relaxed_in": "r²SCAN", "starting_structure": "a calculated one from the Open Quantum Materials Database"}, "values": {"refractive_index_at_long_wavelengths": 3.16, "electronic_permittivity": 9.96, "refractive_index_at_589_nm": 4.24, "refractive_index_at_589_nm_by_polarisation": {"across c": 4.46, "along c": 3.74}, "birefringence_at_long_wavelengths": 0.346, "birefringence_at_589_nm": 0.725, "abbe_number": null, "onset_of_direct_absorption_at_1_per_μm_eV": 1.84, "onset_above_band_gap_eV": 0.36, "onset_of_direct_absorption_at_10_per_μm_eV": 1.99, "direct_absorption_at_589_nm_per_μm": 18, "efficiency_of_an_ideal_solar_cell_0.5_μm_thick_by_direct_absorption_percent": 19.7}, "ground_state": {"method": "r²SCAN", "program": "dft", "energy_above_hull_meV_per_atom": 0, "magnetic_order": "none"}, "notes_on_the_results": {"notes": ["Every transition is moved up by 0.18 eV, which makes the least direct gap 1.84 eV, as in HSE06. The band gap in HSE06 is 1.48 eV, and without phonons nothing is absorbed between the two.", "The transition across r²SCAN's least direct gap, at L, is allowed: its Kane energy 2|p|²/m is 1.60 eV, as a mean over polarisations (2.4 across c and 0.00 along c). Another strong transition lies only 0.09 eV higher, and isn't counted.", "The polarisations' onsets lie close together: their spread, from where one reaches 1 per μm to where all do, is 0.08 eV.", "Up to 9 eV, the mean ε₂, smoothed by 0.1 eV, has peaks of 15 at 2.6 eV, 12 at 3.8 eV and 14 at 6.2 eV.", "Light of 589 nm lies above the direct gap, so the index there is the real part of a complex one, which we haven't tested and which can change fast with the wavelength. The mean index doesn't rise from 656 nm to 486, where it is 4.20 and 4.08, so it has no Abbe number.", "Sunlight (AM1.5G) offers 29.6 mA/cm² above the band gap of 1.48 eV, of which a film 500 nm thick on a mirror, with no reflection at its front, absorbs 18.2 by direct transitions. With only the radiative loss of a perfect absorber with that gap, a film's efficiency would be 19.7%. With so indirect a gap a real film also absorbs with a phonon's help, as silicon does, and could be far more efficient.", "Spin–orbit coupling, which is left out, narrows the least direct gap by 0.16 eV, and may move the onsets by as much."]}, "run_times": {"this_property": ["HSE06 single point with band energies (5 atoms, 196 k-points, bands at 3 k-points): 12 s on 16 vCPUs (AMD EPYC).", "r²SCAN single point with independent-particle optics (5 atoms, 196 k-points, 58 bands, k·p interpolation between the k-points): 41 s on 4 vCPUs (Intel Xeon).", "r²SCAN single point with independent-particle optics (5 atoms, 196 k-points, 1 k-point for the optics, 22 empty bands): 14 s on 4 vCPUs (Intel Xeon).", "Together these used 6.9 vCPU-minutes."]}}